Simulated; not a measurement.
{"formula": "Ba2Eu2Sb2O", "space_group": "I4/mmm", "property": "Mössbauer parameters", "of": {"nucleus": "151Eu"}, "method": {"name": "r²SCAN+rVV10", "program": "dft", "known_error": "In our tests its isomer shifts missed 26 measured ones by 1.3 mm/s on average, of a range of 14."}, "notes": ["The parameters are for atoms at rest. Velocities are for the γ ray of 21.54 keV. The coupling is eQVzz, for the ground level's tabulated quadrupole moment Q of +903 mb (Stone, IAEA, INDC(NDS)-0833, 2021).", "The isomer shift is against EuF₃, from the density at the nucleus by a straight line that is fitted to the measured shifts of 26 sites. It spreads the shifts of Eu(II) about half as widely again as they are measured. For Eu(III) it has held only in oxides and a fluoride. Beside Cl and Br, r²SCAN left that ion partly divalent, and its shift 4 mm/s too low. We haven't compared this nucleus's calculated couplings with measured ones.", "Spin–orbit coupling is left out, which can move the gradients at and beside Eu and Sb. In our tests it moved some heavy elements' by next to nothing, and Bi's in Bi₂Se₃ by over half.", "The gradients are those of the magnetic state, whose order, uneven filling of the orbitals or slight distortion can give a site a gradient or an asymmetry that the structure's symmetry forbids.", "In a metal, Eu that is really trivalent or of intermediate valence can come out too nearly divalent, with a shift that is several mm/s too low.", "The remaining notes are on the crystal's structure and ground state.", "r²SCAN can make the volume of a compound of divalent Eu 5% too small."], "caution": "The crystal's structure or ground state is in some doubt; see the notes after the results.", "values": {"sites": {"Eu": {"isomer_shift_mm_per_s": -9.2, "quadrupole_coupling_mm_per_s": -24.25, "Vzz_1e21_V_per_m2": -19.3, "asymmetry": 0.06, "Vzz_axis": "at right angles to c (towards a neighbouring O)"}}}, "structure": {"cell": {"a": 4.983, "c": 17.763}, "sites": [["Ba", "4e", 0, 0, 0.1677], ["Eu", "4c", 0, 0.5, 0], ["Sb", "4e", 0, 0, 0.3709], ["O", "2a", 0, 0, 0]], "relaxed_in": "r²SCAN+rVV10", "starting_structure": "a calculated one, made by putting other elements into a structure from the Materials Project or the Crystallography Open Database and relaxing it with the learned potential PET-OMat"}, "ground_state": {"method": "r²SCAN+rVV10", "program": "dft", "energy_above_hull_meV_per_atom": 0, "magnetic_order": "ferromagnetic", "kind_of_order_is_decided_in_this_method": false}, "notes_on_the_results": {"notes": ["No hyperfine field is given, since in our tests at Eu and Gd its contact part was 3 to 8 times the whole measured field.", "The remaining notes are on the crystal's structure and ground state.", "The magnetic order is undecided, since the lowest states are too close to rank with confidence.", "r²SCAN puts europium's filled 4f states too high, which often closes a gap, and then makes its magnetic order unreliable. In that functional the crystal's electrons nearly fill whole bands, so the real one may well be a semiconductor.", "Spin–orbit coupling takes the ground state's density of states at the Fermi level from 0.10 to 0.76 per eV per atom. So large a change may come from a sharp peak, and is then unreliable.", "r²SCAN+rVV10 can choose the wrong magnetic order in a metal."]}, "run_times": {"this_property": ["r²SCAN+rVV10 single point with electric field gradients, 2 runs (7 atoms, spin-polarised): 73 s (972 k-points) and 1.7 min (1,728 k-points) on 16 vCPUs (Intel Xeon)."]}}